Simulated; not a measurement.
{"formula": "KNa3Rh2O6", "space_group": "C2/m", "property": "relaxed structure and formation energy", "method": {"name": "r²SCAN", "program": "dft", "known_error": "On oxides and halides in our tests, it missed measured formation enthalpies by 0.07 eV per atom and volumes by 1% on average. Its competing phases and elements may have used any of our builds. Put on one zero, their energies agreed within 0.13 meV per atom in nine of ten, but about one magnetic run in fifty ended in another state."}, "notes": ["A learned potential took the relaxation's first steps, and DFT finished it. No distortion of lower symmetry was looked for, except any that an order of spins or orbitals brings, so the crystal may be unstable against one.", "The hull is built from a list of measured and predicted phases of these elements, in the same method. Most of those were relaxed by a learned potential and then loosely by DFT, which in a few left the potential's cell as it was.", "In our tests the cohesive energies of 22 transition metals missed by 0.4 eV per atom on average, and a compound carries its elements' errors in proportion.", "A label such as Na1 counts that element's sites, in the structure's order.", "The formation energy is relative to bcc K, bcc Na, fcc Rh and O₂ molecules.", "Our list of phases has no other structure of this formula, so none was compared.", "Without a U, r²SCAN can turn an insulating oxide or halide with moments into a metal.", "The calculation leaves out spin–orbit coupling, which is strong on Rh, and can change or remove the moments, and with them the order and any gap.", "r²SCAN can give a metal moments that are too large, or that the real one lacks, and can choose the wrong order."], "caution": "Some of these results are doubtful; see the notes after them.", "values": {"formation_energy_eV_per_atom": -1.353, "energy_above_hull_meV_per_atom": 26, "cohesive_energy_eV_per_atom": 4.02, "band_gap_eV": 0.0, "states_at_fermi_level_per_eV_per_atom": 0.06, "unenhanced_sommerfeld_coefficient_mJ_per_K2_per_mol_of_atoms": 0.15, "density_g_per_cm3": 4.78, "volume_Å3_per_atom": 11.86, "magnetic_order": "antiferromagnetic", "kind_of_order_is_decided_in_this_method": false, "net_moment_μB_per_formula_unit": 0.0, "dimensions_of_bonding": 3, "is_polar": false, "nearest_neighbours_Å": {"Rh–O": 2.0, "Na–O": 2.23, "K–O": 2.49}, "neighbours": {"K": "6 O (2 at 2.49 and 4 at 2.56 Å) [KO₆ octahedron, angles 75 to 105°]", "Na1": "6 O (2 at 2.23 and 4 at 2.34 Å) [NaO₆ octahedron, angles 78 to 102°]", "Na2": "6 O (2 at 2.29, 2 at 2.45 and 2 at 2.67 Å) [NaO₆ octahedron, uneven bonds, angles 72 to 104°]", "Rh": "6 O (2 at 2.00, 2 at 2.04 and 2 at 2.05 Å) [RhO₆ octahedron, angles 78 to 97°]", "O1": "2 Rh at 2.05 Å, 3 Na (1 at 2.23 and 2 at 2.45 Å) and 1 K at 2.49 Å", "O2": "2 Rh at 2.00 and 2.04 Å (102° apart), 3 Na (1 at 2.29, 1 at 2.34 and 1 at 2.67 Å) and 1 K at 2.56 Å"}, "shortest_distances_of_other_pairs_Å": {"Na–Na": 3.04, "K–Na": 3.11, "Rh–Rh": 3.14, "Na–Rh": 3.14, "K–Rh": 3.36}, "lowest_mixture_of_other_formulas": [{"formula": "Na2RhO3", "space_group": "C2/m", "share_of_atoms": 0.75, "formation_energy_eV_per_atom": -1.408, "structure_is_by_analogy": true}, {"formula": "K3Rh2O6", "space_group": "R-3", "share_of_atoms": 0.115, "formation_energy_eV_per_atom": -1.263, "structure_is_by_analogy": true}, {"formula": "K4RhO4", "space_group": "C2/m", "share_of_atoms": 0.094, "formation_energy_eV_per_atom": -1.33, "structure_is_by_analogy": true}, {"formula": "KRhO2", "space_group": "R-3m", "share_of_atoms": 0.042, "formation_energy_eV_per_atom": -1.278, "structure_is_by_analogy": true}], "energy_above_that_mixture_meV_per_atom": 26}, "structure": {"cell": {"a": 5.418, "b": 9.513, "c": 5.921, "beta": 111.09}, "sites": [["K", "2a", 0, 0, 0], ["Na", "2d", 0, 0.5, 0.5], ["Na", "4g", 0, 0.3402, 0], ["Rh", "4h", 0, 0.1667, 0.5], ["O", "4i", 0.2143, 0, 0.6923], ["O", "8j", 0.2399, 0.1912, 0.3039]], "relaxed_in": "r²SCAN", "before_relaxation": {"source": "a calculated one from the Open Quantum Materials Database", "space_group": "C2/m", "cell": {"a": 5.454, "b": 9.552, "c": 5.883, "beta": 110.54}, "sites": [["K", "2a", 0, 0, 0], ["Na", "2d", 0, 0.5, 0.5], ["Na", "4g", 0, 0.3394, 0], ["Rh", "4h", 0, 0.1665, 0.5], ["O", "4i", 0.2158, 0, 0.694], ["O", "8j", 0.2424, 0.1899, 0.3006]]}}, "notes_on_the_results": {"notes": ["The states at the Fermi level are averaged over about 0.1 eV. Its bands overlap so little that this average may be what gives it most of them, so they and the Sommerfeld coefficient are only rough.", "Through its 6 O, Na1 shares edges with 4 Na and 6 Rh, and corners with 4 Na (Na–O–Na 160°). Through its 6 O, Na2 shares edges with 5 Na and 4 Rh, and corners with 2 Na (Na–O–Na 160°) and 4 Rh. Through its 6 O, Rh shares edges with 7 Na and 3 Rh, and corners with 4 Na. That count leaves out K.", "The magnetic order is undecided, since the lowest states are too close to rank with confidence.", "It has no gap, as the valence and conduction bands overlap, by at least 0.05 eV."]}, "run_times": {"relaxation_and_ground_state": ["The learned potential PET-MAD, first guess at the structure, which DFT may not use (12 atoms): 12 s on 4 vCPUs (Intel Xeon).", "r²SCAN single point, 5 runs (12 atoms): from 10 s (80 k-points, spin-polarised) to 32 s (135 k-points, spin-polarised, light settings) on 4 vCPUs (Intel Xeon), summing to 82 s.", "r²SCAN single point, 16 runs (spin-polarised): from 4 s (12 atoms, 192 k-points, light settings) to 40 s (48 atoms, 48 k-points, light settings) on 16 vCPUs, summing to 3.5 min.", "r²SCAN relaxation (12 atoms, 294 k-points, spin-polarised, 6 steps): 20 s on 16 vCPUs (Intel Xeon).", "r²SCAN single point with band energies, 2 runs (24 atoms, 324 k-points, spin-polarised): 39 s (bands at 27 k-points) and 73 s (bands at 246 k-points) on 16 vCPUs (Intel Xeon).", "Together these used 97 vCPU-minutes."]}}